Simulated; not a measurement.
{"formula": "NaBiCd2O4", "space_group": "I-4m2", "property": "effective masses", "method": {"name": "r²SCAN without spin–orbit coupling or phonons, as the bare bands' conductivity masses, averaged over each edge's carriers at 300 K", "program": "The DFT code and BoltzTraP2 26.3.1"}, "notes": ["A carrier's mass is the harmonic mean over directions.", "The distance to the next band is the least at one k-point, among the states within 0.1 eV of the edge.", "Spin–orbit coupling on its heavy atoms can change the masses markedly.", "Coordinates of k are in the reciprocal axes of the conventional cell.", "The remaining notes are on the crystal's structure and ground state.", "The ground state's two gaps alone don't show whether spin–orbit coupling has inverted the bands.", "The gap of an oxide of Zn, Cd, In or tetravalent Sn in r²SCAN is often half the real one.", "With spin–orbit coupling a gap in r²SCAN is usually too narrow, unless the bands are inverted, so it needn't be nearer the real one than the gap without."], "caution": "Some of these results are doubtful; see the notes after them.", "values": {"electron_mass_mₑ": 0.26, "electron_masses_by_direction_mₑ": {"in the ab plane": 0.2, "along c": 0.69}, "electron_density_of_states_mass_mₑ": 0.47, "effective_density_of_conduction_states_at_300_K_per_cm3": 8e+18, "conduction_bottom_at": "zone-boundary point k = (0.5, 0.5, 0)", "distance_to_the_next_conduction_band_eV": 0.71, "hole_mass_mₑ": 0.31, "hole_masses_by_direction_mₑ": {"in the ab plane": 0.23, "along c": 0.77}, "hole_density_of_states_mass_mₑ": 0.52, "effective_density_of_valence_states_at_300_K_per_cm3": 9.4e+18, "valence_top_at": "zone-boundary point k = (0.5, 0.5, 0)", "distance_to_the_next_valence_band_eV": 1.12}, "structure": {"cell": {"a": 4.823, "c": 9.34}, "sites": [["Na", "2a", 0, 0, 0], ["Bi", "2c", 0, 0.5, 0.25], ["Cd", "2b", 0, 0, 0.5], ["Cd", "2d", 0, 0.5, 0.75], ["O", "4e", 0, 0, 0.2559], ["O", "4f", 0, 0.5, 0.5026]], "relaxed_in": "r²SCAN", "starting_structure": "a calculated one from the Alexandria database"}, "ground_state": {"method": "r²SCAN", "program": "dft", "energy_above_hull_meV_per_atom": 58, "magnetic_order": "none"}, "notes_on_the_results": {"on_the_method": {"known_error": "Spin–orbit coupling takes much of this crystal's gap, so these masses can be far off, which our tests don't cover."}}, "run_times": {"this_property": ["r²SCAN single point with band energies, 4 runs (8 atoms, 75 k-points): from 12 s (bands at 50 k-points) to 26 s (bands at 166 k-points) on 4 vCPUs (Intel Xeon), summing to 81 s.", "r²SCAN single point with band energies, 2 runs (8 atoms, 75 k-points, bands at 320 k-points): 9 to 11 s each on 16 vCPUs (Intel Xeon).", "BoltzTraP2, band interpolation and Boltzmann transport (8 atoms, 2 bands, 453 irreducible k-points): 15 s on 4 vCPUs (Intel Xeon).", "Together these used 12 vCPU-minutes."]}}